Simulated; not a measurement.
{"formula": "HfRuIr2", "space_group": "P4/mmm", "property": "orbital make-up of the electronic states", "method": {"name": "r²SCAN, with Löwdin's projections of the states", "program": "our DFT code", "known_error": "In our tests on 61 crystals, our DFT code and VASP agreed within 0.05 eV on a centre and 1 point on a share nine times in ten, but another choice of orbitals often changes a share by 10 to 60% of itself, and typically moves a centre by 0.1 eV, or by 0.3 for an early metal's d and 0.7 for a metal's p."}, "notes": ["Our DFT code projects the states on free atoms' orbitals, made orthogonal by Löwdin's method, and our own script averages over energy, so counts and shares are approximate.", "A shell's centre is the mean energy of the middle 80% of its filled states, over all its element's atoms, and its marks are the means around their 10% and 90% points. Its count includes its share of the bonds, so a formally empty shell has one too.", "Energies are from the Fermi level, and states are counted down to −12 eV, or −17 for Hf 5d. A shell may have gaps between its marks, so its centre is a mean and needn't be a level. Weight in a distant band can pull a mark far out, and the centre too.", "Densities of states are of both spins, and are converged to about 5%, except beside narrow peaks and in dips. Those at the Fermi level are averaged over about 0.1 eV, so beside a steep edge they take in its tail.", "The rest of the states lies in shells that aren't named, such as most elements' outer s, or in no orbital, as between the atoms. Most metals' empty p shells aren't projected on, so their neighbours' counts and shares take in part of that weight.", "These states are calculated without spin–orbit coupling, which would split Hf 5d and Ir 5d."], "structure": {"cell": {"a": 3.941, "c": 3.927}, "sites": [["Hf", "1a", 0, 0, 0], ["Ru", "1c", 0.5, 0.5, 0], ["Ir", "2e", 0, 0.5, 0.5]], "relaxed_in": "r²SCAN", "starting_structure": "a calculated one from the Alexandria database"}, "values": {"filled_shells": {"Hf 5d": {"electrons_per_atom": 3.0, "centre_eV": -3.07, "lower_mark_eV": -5.6, "upper_mark_eV": -0.6}, "Ru 4d": {"electrons_per_atom": 7.3, "centre_eV": -2.4, "lower_mark_eV": -5.1, "upper_mark_eV": -0.5}, "Ir 5d": {"electrons_per_atom": 7.9, "centre_eV": -3.04, "lower_mark_eV": -5.2, "upper_mark_eV": -0.8}}, "states_at_the_fermi_level_per_eV_per_atom": 1.04, "mean_states_per_eV_per_atom_in_ranges_from_the_fermi_level": {"−1.5 to 0 eV": 1.2, "−0.3 to 0 eV": 1.08, "0 to 0.3 eV": 0.88, "0 to 1.5 eV": 0.53}, "shares_at_the_fermi_level_percent": {"Ir 5d": 39, "Ru 4d": 33, "Hf 5d": 14, "the rest": 15}, "states_at_the_fermi_level_per_eV_per_atom_of_its_element": {"Hf 5d": 0.57, "Ru 4d": 1.37, "Ir 5d": 0.8}}, "ground_state": {"method": "r²SCAN", "program": "our DFT code", "energy_above_hull_meV_per_atom": 62, "magnetic_order": "none"}, "notes_on_the_results": {"notes": ["Within 1.5 eV of the Fermi level the density of states, per eV and atom and averaged over about 0.1 eV, is highest (1.42) at −0.80 eV. Within 1.5 eV of the Fermi level it is lowest (0.34) at +0.90 eV."]}, "run_times": {"this_property": ["Our DFT code, r²SCAN single point with density of states (4 atoms, 9×9×9 k-mesh, 17×17×17 k-mesh for the density of states): 25 s on 4 vCPUs (AMD EPYC)."]}}